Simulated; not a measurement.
{"formula": "NiPt", "space_group": "P4/mmm", "property": "band gap", "method": {"name": "HSE06, without phonons or spin–orbit coupling", "program": "dft", "known_error": "In our tests HSE06 closed several narrow gaps, of up to 0.3 eV, and an optical one of 0.75 eV. A zero can also be false where the real crystal has a lower symmetry."}, "notes": ["The remaining notes are on the crystal's structure and ground state.", "r²SCAN can give a metal moments that are too large, or that the real one lacks, and can choose the wrong order."], "caution": "The crystal's structure or ground state is in some doubt; see the notes after the results.", "values": {"band_gap_eV": 0.0}, "measured": ["Measured on Pt0.5Ni0.5 (alloy, disordered fcc, Fm-3m): band gap 0 eV (a metal, no gap)."], "structure": {"cell": {"a": 2.71, "c": 3.572}, "sites": [["Ni", "1a", 0, 0, 0], ["Pt", "1d", 0.5, 0.5, 0.5]], "relaxed_in": "r²SCAN", "starting_structure": "a calculated one from the Alexandria database"}, "ground_state": {"method": "r²SCAN", "program": "dft", "energy_above_hull_meV_per_atom": 0, "band_gap_eV": 0.0, "band_gap_with_spin_orbit_eV": 0.0, "magnetic_order": "ferromagnetic", "kind_of_order_is_decided_in_this_method": false}, "notes_on_the_results": {"notes": ["Neither spin has a gap at the Fermi level in HSE06.", "The remaining notes are on the crystal's structure and ground state.", "The crystal's relaxation began in space group Pm-3m with 2 atoms in the primitive cell, and didn't keep that symmetry.", "Learned potentials relaxed some other structures of this formula and put them higher, and DFT didn't calculate them, so one may still be lower.", "The magnetic order is undecided, since an order that lay near or below parallel spins in rougher runs has no final run on this structure."]}, "run_times": {"this_property": ["HSE06 single point with band energies (2 atoms, 500 k-points, bands at 6 k-points, spin-polarised): 66 s on 16 vCPUs (AMD EPYC).", "HSE06 single point (2 atoms, 500 k-points, spin-polarised): 15 s on 16 vCPUs (AMD EPYC).", "Together these used 22 vCPU-minutes."]}}